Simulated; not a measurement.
{"material": "amorphous Zr₃₈Ta₂₂Hf₂₀Ti₂₀ oxide", "family": "amorphous high-κ oxides", "design": {"base": "Zr", "second": "Ta", "second_percent": 22, "third": "Hf", "third_percent": 20, "fourth": "Ti", "fourth_percent": 20, "nitrogen": 0}, "nominal_atomic_percent": {"Hf": 6.43, "O": 67.85, "Ta": 7.07, "Ti": 6.43, "Zr": 12.22}, "method": "One cell of this glass, which learned potentials quenched from the melt and DFT then relaxed. One cell's values scatter about the glass's. Springs kept the hot anions from pairing. So fast a quench leaves more disorder than a real glass has, and the composition may really crystallise or unmix. VASP then calculated the cells in r²SCAN+rVV10 at one k-point, without spin. A cell counts as relaxed if no force is over 0.15 eV/Å. A learned potential proposes how the ions follow a strain or a field, and directions in which it slides are pinned. That can leave one cell's modulus a fifth too high. The moduli are Voigt's averages, an upper bound. Neighbours are counted within 1.32 times the cation's usual distance to its three nearest anions, and their means are over the cations. The mean bond length averages each kind of bond's median. The formation energy is from the elements' crystals and molecules, whose runs had their own cutoff and k-meshes, with no correction. The electrons' responses are plain r²SCAN's. The spectrum is of independent electrons on a finer mesh, with the empty bands raised by HSE06's shift. Tauc's line is fitted where α is 30,000 to 200,000 per cm, and no gap is given where it ends well below the cells' lowest transitions. The index is at 633 nm, from ε∞ in a finite field, with that spectrum's dispersion.", "check_against_measurements": {"summary": "Against measurements on dense films and bulk glasses of oxides and oxynitrides, this method's mean error, and its root-mean-square error in a change, were: density 1% low and 5% (45 cases); Young's modulus 18% low and 21% (29 cases); index 1% high and 3% (34 cases); dielectric constant κ 3% low and 37% (76 cases); Tauc gap 13% low and 23% (31 cases, and 1 with no value). Over amorphous materials of all sorts, they were 1% high and 2% for 50 bond lengths, and 1% high and 13% for 53 coordination numbers. No formation energy or thermal conductivity was compared.", "properties": {"density": {"bar": "met", "least_change_taken_as_resolved": "12%"}, "Young's modulus": {"bar": "missed, with an error in a change of 21% (23% among films), against a bar of 11% and 64% for predicting no change", "least_change_taken_as_resolved": "26%"}, "refractive index": {"bar": "missed, with an error in a change of 4.1% among films, against a bar of 3.5% and 19% for predicting no change", "least_change_taken_as_resolved": "7%"}, "dielectric constant κ": {"bar": "missed, with an error in a change of 37% (45% among films), against a bar of 15% and 90% for predicting no change", "least_change_taken_as_resolved": "57%"}, "Tauc gap": {"bar": "missed, with an error in a change of 23%, against a bar of 9% and 39% for predicting no change", "least_change_taken_as_resolved": "26%"}, "mean bond length": {"bar": "missed, with an error in a change of 2.7% among films, against a bar of 2% and 22% for predicting no change", "least_change_taken_as_resolved": "4%"}, "mean coordination number": {"bar": "missed, with an error in a change of 13% (15% among films), against a bar of 10% and 69% for predicting no change", "least_change_taken_as_resolved": "17%"}}}, "known_limit": "In the comparison with measurements, five of nine films with much La or Zr had a calculated κ of 1.6 to 1.8 times the measured one, though two of LaLuO₃ had a third too little. So a rise in κ that comes from adding either may not be real.", "atoms_in_the_cell": {"Hf": 7, "O": 67, "Ta": 6, "Ti": 7, "Zr": 12}, "density_g_per_cm3": 6.162, "youngs_modulus_gpa": 100.658, "mean_coordination": 5.875, "mean_bond_length_angstrom": 2.052, "formation_energy_ev_per_atom": -3.435, "static_dielectric_constant": 18.787, "refractive_index": 2.126, "tauc_gap_ev": 4.581, "bulk_modulus_gpa": 88.547, "shear_modulus_gpa": 38.403, "electronic_dielectric_constant": 4.348, "hse06_gap_between_levels_at_gamma_ev": 4.245, "failures": [], "structure_from_the_learned_potential": {"cubic_cell_side_angstrom": 10.969, "positions_angstrom": {"Hf": [[4.665, 8.424, 5.838], [1.424, 0.979, 9.689], [9.871, 3.929, 2.886], [6.58, 4.262, 0.406], [5.301, 6.819, 2.828], [4.914, 6.109, 9.079], [7.329, 7.498, 0.259]], "O": [[7.799, 6.363, 6.574], [9.224, 9.875, 6.155], [6.939, 1.259, 6.411], [10.041, 9.153, 8.611], [10.776, 10.927, 10.545], [0.106, 3.653, 4.597], [4.71, 6.759, 6.905], [4.884, 3.528, 5.999], [0.886, 0.523, 3.341], [10.261, 7.303, 6.356], [6.511, 9.384, 6.214], [1.031, 6.703, 1.924], [3.835, 8.22, 3.843], [0.929, 10.812, 7.968], [10.008, 5.819, 3.705], [3.457, 7.48, 9.747], [7.203, 2.305, 10.916], [6.385, 0.402, 1.385], [10.418, 1.564, 6.44], [6.181, 8.397, 1.724], [5.916, 10.766, 9.483], [8.737, 2.432, 3.873], [0.168, 2.555, 9.006], [5.831, 3.207, 1.964], [4.214, 9.581, 0.537], [7.267, 5.772, 10.005], [8.92, 0.936, 8.389], [9.462, 1.228, 1.74], [1.29, 6.282, 8.005], [2.892, 10.491, 9.351], [8.422, 3.508, 8.948], [4.302, 9.267, 7.748], [8.342, 3.864, 1.628], [9.445, 6.295, 8.854], [8.367, 3.678, 6.54], [1.16, 8.527, 3.604], [8.204, 9.303, 10.615], [3.608, 1.156, 7.431], [1.725, 0.237, 5.711], [3.055, 2.325, 4.342], [1.809, 6.009, 4.713], [10.726, 4.367, 7.242], [2.55, 8.898, 6.032], [2.593, 2.664, 9.693], [0.525, 7.857, 10.208], [3.507, 4.706, 8.299], [6.216, 7.291, 4.681], [6.642, 5.982, 1.588], [2.092, 3.141, 6.869], [5.911, 7.926, 9.749], [4.83, 4.917, 10.634], [9.315, 7.44, 0.878], [6.178, 1.673, 4.014], [6.288, 10.048, 3.764], [3.518, 6.805, 1.762], [1.664, 5.011, 10.542], [6.189, 4.947, 7.88], [4.256, 10.586, 5.495], [5.523, 2.568, 8.705], [4.567, 5.391, 4.051], [3.346, 3.779, 2.138], [6.772, 4.184, 4.457], [0.389, 3.574, 1.731], [8.814, 8.284, 3.819], [3.703, 10.847, 2.815], [10.631, 9.548, 1.597], [1.563, 1.309, 0.741]], "Ta": [[4.626, 9.441, 9.692], [2.764, 10.435, 7.251], [10.039, 9.183, 10.681], [4.092, 2.997, 7.588], [10.748, 7.357, 8.21], [5.295, 10.134, 2.114]], "Ti": [[7.991, 5.125, 8.237], [6.023, 0.09, 5.279], [0.073, 0.481, 1.694], [10.032, 10.864, 7.339], [2.286, 7.055, 3.315], [9.738, 2.771, 7.707], [7.523, 2.691, 5.23]], "Zr": [[2.147, 6.826, 0.131], [7.5, 1.935, 2.139], [10.268, 7.746, 2.65], [2.379, 10.133, 4.134], [0.084, 5.505, 5.479], [2.113, 3.332, 0.799], [5.997, 5.49, 5.841], [7.054, 1.434, 9.173], [4.651, 3.353, 3.666], [1.446, 4.226, 8.542], [1.351, 2.163, 5.198], [8.119, 8.204, 5.629]]}}, "structure_relaxed_by_dft": {"cubic_cell_side_angstrom": 10.923, "positions_angstrom": {"Hf": [[4.643, 8.381, 5.818], [1.417, 0.978, 9.647], [9.834, 3.962, 2.917], [6.574, 4.227, 0.391], [5.327, 6.789, 2.808], [4.937, 6.081, 9.041], [7.324, 7.469, 0.249]], "O": [[7.763, 6.326, 6.559], [9.165, 9.871, 6.061], [6.9, 1.254, 6.435], [9.955, 9.124, 8.542], [10.731, 10.897, 10.487], [0.103, 3.687, 4.625], [4.702, 6.726, 6.89], [4.859, 3.513, 5.982], [0.865, 0.545, 3.347], [10.163, 7.325, 6.291], [6.479, 9.341, 6.224], [1.051, 6.66, 1.906], [3.848, 8.213, 3.797], [0.903, 10.76, 7.939], [10.002, 5.847, 3.733], [3.436, 7.445, 9.652], [7.197, 2.266, 10.897], [6.321, 0.388, 1.391], [10.357, 1.559, 6.415], [6.178, 8.36, 1.703], [5.854, 10.705, 9.489], [8.732, 2.43, 3.875], [0.161, 2.543, 8.99], [5.802, 3.191, 1.95], [4.133, 9.472, 0.575], [7.219, 5.755, 9.932], [8.876, 0.912, 8.362], [9.403, 1.169, 1.729], [1.231, 6.221, 7.691], [2.854, 10.425, 9.328], [8.37, 3.477, 8.942], [4.281, 9.227, 7.719], [8.314, 3.845, 1.64], [9.43, 6.268, 8.809], [8.298, 3.674, 6.541], [1.167, 8.477, 3.582], [8.173, 9.278, 10.55], [3.566, 1.165, 7.415], [1.699, 0.229, 5.701], [3.043, 2.291, 4.333], [1.866, 5.978, 4.683], [10.619, 4.322, 7.24], [2.532, 8.843, 5.998], [2.599, 2.662, 9.612], [0.555, 7.829, 10.076], [3.484, 4.718, 8.274], [6.2, 7.262, 4.666], [6.659, 5.947, 1.572], [2.072, 3.156, 6.828], [5.884, 7.893, 9.734], [4.801, 4.904, 10.611], [9.321, 7.425, 0.85], [6.179, 1.656, 4.024], [6.23, 9.979, 3.78], [3.544, 6.772, 1.743], [1.635, 5.022, 10.464], [6.159, 4.886, 7.843], [4.218, 10.542, 5.49], [5.495, 2.553, 8.72], [4.564, 5.371, 4.029], [3.308, 3.794, 2.155], [6.769, 4.161, 4.425], [0.386, 3.564, 1.747], [8.75, 8.28, 3.754], [3.664, 10.839, 2.807], [10.665, 9.5, 1.565], [1.567, 1.322, 0.734]], "Ta": [[4.561, 9.371, 9.675], [2.745, 10.391, 7.225], [10.013, 9.142, 10.618], [4.071, 3.002, 7.597], [10.709, 7.352, 8.144], [5.242, 10.072, 2.13]], "Ti": [[7.968, 5.091, 8.171], [5.993, 0.081, 5.306], [0.082, 0.48, 1.681], [9.971, 10.815, 7.283], [2.319, 7.005, 3.287], [9.677, 2.745, 7.713], [7.502, 2.666, 5.219]], "Zr": [[2.171, 6.815, 0.136], [7.475, 1.914, 2.137], [10.254, 7.72, 2.655], [2.359, 10.088, 4.122], [0.16, 5.522, 5.539], [2.104, 3.344, 0.789], [5.971, 5.448, 5.809], [7.013, 1.385, 9.16], [4.632, 3.327, 3.654], [1.423, 4.214, 8.486], [1.318, 2.142, 5.148], [8.096, 8.168, 5.581]]}}, "run_times": ["melt and quench on the learned potential PET-MAD-S 1.6 (with VASP's single points, to correct its pressure), 6 runs (99 to 102 atoms): 8,467 to 10,363 s each on 4 vCPUs (AMD EPYC).", "r²SCAN+rVV10 relaxation in VASP, 6 runs (99 to 102 atoms): 965 to 3,330 s each on 16 vCPUs (AMD EPYC).", "r²SCAN response to a field in VASP, 4 runs (99 to 102 atoms): 1,936 to 3,103 s each on 16 vCPUs (AMD EPYC).", "r²SCAN+rVV10 force constants in VASP, 4 runs (99 to 102 atoms): 523 to 847 s each on 16 vCPUs (AMD EPYC, Intel Xeon).", "r²SCAN+rVV10 elastic constants in VASP, 6 runs (99 to 102 atoms): 1,116 to 2,009 s each on 16 vCPUs (AMD EPYC, Intel Xeon).", "HSE06 levels in VASP, 4 runs (99 to 102 atoms): 217 to 370 s each on 16 vCPUs (AMD EPYC, Intel Xeon).", "r²SCAN optical spectrum in VASP, 4 runs (99 to 102 atoms): 665 to 1,601 s each on 16 vCPUs (AMD EPYC, Intel Xeon).", "r²SCAN response to a field in VASP (again, by damped steps, as the Born charges had missed their sum rule) (99 atoms): 2,798 s on 16 vCPUs (AMD EPYC)."]}